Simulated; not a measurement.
{"formula": "Ba2Ti6O11N2", "space_group": "Cm", "property": "orbital make-up of the electronic states", "method": {"name": "r²SCAN, with Löwdin's projections of the states", "program": "our DFT code", "known_error": "In our tests on 61 crystals, our DFT code and VASP agreed within 0.05 eV on a centre and 1 point on a share nine times in ten, but another choice of orbitals often changes a share by 10 to 60% of itself, and typically moves a centre by 0.1 eV, or by 0.3 for an early metal's d and 0.7 for a metal's p."}, "notes": ["Our DFT code projects the states on free atoms' orbitals, made orthogonal by Löwdin's method, and our own script averages over energy, so counts and shares are approximate.", "A shell's centre is the mean energy of the middle 80% of its filled states, over all its element's atoms, and its marks are the means around their 10% and 90% points. Its count includes its share of the bonds, so a formally empty shell has one too.", "What a shell has below the lowest energy that is counted, as in the 2s bands of N, O and F, is left out, so its count can be short.", "Energies are from the valence-band top, and states are counted down to −12 eV, or −17 for Ba 5p. A shell may have gaps between its marks, so its centre is a mean and needn't be a level. Weight in a distant band can pull a mark far out, and the centre too.", "The shares of the highest filled and the lowest empty state are means over any states that are degenerate with them. Those within 0.3 eV can differ, since a flatter band nearby can outweigh that state.", "The rest of the states lies in shells that aren't named, such as most elements' outer s, or in no orbital, as between the atoms. Most metals' empty p shells aren't projected on, so their neighbours' counts and shares take in part of that weight.", "The empty d shell of Ba is projected on for the shares, and not for the counts.", "The d shell of Ba is wide enough to take in part of the neighbours' states, so its weight in the filled states can be too high.", "These states are calculated without spin–orbit coupling, which would split Ba 5p.", "The remaining notes are on the crystal's structure and ground state.", "The gap in r²SCAN is typically 20 to 30% too narrow, by our tests."], "structure": {"cell": {"a": 15.221, "b": 3.918, "c": 9.153, "beta": 98.54}, "sites": [["Ba", "2a", 0, 0, 0], ["Ba", "2a", 0.1007, 0, 0.5428], ["Ti", "2a", 0.3035, 0, 0.9874], ["Ti", "2a", 0.3852, 0, 0.3248], ["Ti", "2a", 0.4328, 0, 0.6761], ["Ti", "2a", 0.6764, 0, 0.8675], ["Ti", "2a", 0.7252, 0, 0.1939], ["Ti", "2a", 0.7892, 0, 0.532], ["O", "2a", 0.2544, 0, 0.1976], ["O", "2a", 0.3127, 0, 0.5251], ["O", "2a", 0.3874, 0, 0.8526], ["O", "2a", 0.427, 0, 0.1545], ["O", "2a", 0.4799, 0, 0.4708], ["O", "2a", 0.5491, 0, 0.7625], ["O", "2a", 0.6231, 0, 0.0645], ["O", "2a", 0.687, 0, 0.3836], ["O", "2a", 0.7191, 0, 0.6717], ["O", "2a", 0.8534, 0, 0.3375], ["O", "2a", 0.9146, 0, 0.6504], ["N", "2a", 0.19, 0, 0.8693], ["N", "2a", 0.79, 0, 0.0114]], "relaxed_in": "r²SCAN", "starting_structure": "a calculated one from the Materials Project"}, "values": {"filled_shells": {"Ba 5p": {"electrons_per_atom": 5.9, "centre_eV": -11.22, "lower_mark_eV": -11.4, "upper_mark_eV": -10.2}, "Ti 3d": {"electrons_per_atom": 2.0, "centre_eV": -3.5, "lower_mark_eV": -5.0, "upper_mark_eV": -1.4}, "O 2p": {"electrons_per_atom": 5.0, "centre_eV": -3.09, "lower_mark_eV": -4.8, "upper_mark_eV": -1.5}, "N 2p": {"electrons_per_atom": 4.1, "centre_eV": -1.79, "lower_mark_eV": -3.9, "upper_mark_eV": -0.3}}, "shares_within_0.3_eV_of_the_valence_band_top_percent": {"N 2p": 68, "Ti 3d": 14, "O 2p": 13, "Ba 5d": 1, "the rest": 3}, "shares_within_0.3_eV_of_the_conduction_band_bottom_percent": {"Ti 3d": 87, "O 2p": 6, "N 2p": 3, "Ba 5d": 1, "the rest": 2}, "shares_of_the_highest_filled_state_percent": {"N 2p": 71, "Ti 3d": 14, "O 2p": 11, "Ba 5d": 1, "the rest": 3}, "shares_of_the_lowest_empty_state_percent": {"Ti 3d": 88, "O 2p": 7, "N 2p": 3, "Ba 5d": 1, "the rest": 1}}, "ground_state": {"method": "r²SCAN", "program": "our DFT code", "energy_above_hull_meV_per_atom": 17, "magnetic_order": "none"}, "notes_on_the_results": {"notes": ["The highest energy at which Ba 5p holds most of the states is −10.93 eV, and the next band begins 5.35 eV above that."]}, "run_times": {"this_property": ["Our DFT code, r²SCAN single point with density of states, 2 runs (21 atoms, 147 k-points, 1,350-point k-mesh for the density of states): 2.1 to 2.3 min each on 16 vCPUs (AMD EPYC).", "Of these, the runs added for the analysis of the shells (methods run: r²SCAN) used 37 vCPU-minutes.", "Of these, the runs added for the analysis of the band edges (methods run: r²SCAN) used 33 vCPU-minutes.", "A calculation may also rest on runs that weren't added for it."]}}